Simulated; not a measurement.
{"film": "hydrogenated amorphous silicon nitride (SiN:H) with 20% H", "guest": "Rh", "method": "Plane-wave PAW DFT in our DFT code, at Γ, in fixed periodic cells with one added atom of the guest. Many starts were proposed by a learned potential, and r²SCAN found every structure here, with a cutoff of 330 eV, coarse grids and a held total spin. Energies are single points at those structures, with a free spin and the program's search for lower electronic states, in r²SCAN, r²SCAN+rVV10 and PBEsol at 570 eV, and in HSE06 and DD-PBE0 at 510 eV. (The cutoffs are smooth, and the program's warnings quote their upper ends, 10% higher.) Another method may prefer another site, spin or path than r²SCAN's. DD-PBE0 is PBE0 with 1/ε∞ of exact exchange, here 0.28. A full shell with a wide gap was tested for a magnetic state only in r²SCAN. There is no spin–orbit coupling, and no thermal or zero-point term. A cell's highest filled and lowest empty Kohn–Sham levels are given where they lie at the guest, shifted for its images, which can put them outside the gap.", "cells": "The film is modelled by 5 periodic cells, with no surface, which were chosen from 12 for a low energy and a wide gap. Each was built from chosen groups, with no dangling bond, by Wooten, Winer and Weaire's bond switching on our own rough springs, at a chosen 2.5 g/cm³, so its chemistry is assumed, and a deposited film has more defects. The learned potential PET-MAD-S 1.6 then relaxed each, with or without a brief anneal, and kept whichever of 40 or more local disturbances lowered it, and r²SCAN+rVV10 relaxed it to zero stress. This record uses 4 of them. Once relaxed, the fourth has one twofold N.", "check_against_measurements": "We found no measured energy of solution or charge level to check these against. Ten ions' bonds in silica, two silicate glasses and As₂Se₃ were a mean of 3.7% from those in X-ray absorption, and mostly too long, which missed our mark of 3%. The measured ions have compensating charges nearby, which these lack, and six are in a glass of another composition.", "known_errors": "Cells scatter by a median 0.14 eV, and in 10 trials another seed's first search moved the stablest energy by a mean of 0.15 eV (each about 6% of a typical one), and at worst by 0.65 eV. In cells four times as large, 9 energies at charge +1 moved by a mean of 0.02 eV (about 1%), 16 at +2 by 0.10 eV (2%), and 10 at higher charges by 0.25 eV (5%), and at worst by 0.53 eV. About a tenth of charged sites have a potential that is centred away from the guest, and can be further off. VASP's r²SCAN, at the same structures, differed from 21 energies of solution by a mean of 0.04 eV (1.5%). A search twice as hard found a site over 0.1 eV lower for 16 of 81 charges, and ended that much higher for 3. Real films have rarer and deeper sites, and other defects, than a few small cells do, and their density may differ.", "film_alone": {"atoms_in_a_cell": {"Si": 44, "N": 62, "H": 26}, "density_g_per_cm3": 2.55, "r²SCAN_permittivity_at_Γ_as_a_median_of_three_cells": {"static": 6.71, "optical": 3.53}, "gap_at_Γ_eV": {"r²SCAN": 4.3, "r²SCAN+rVV10": 4.19, "PBEsol": 3.71, "HSE06": 5.17, "DD-PBE0": 6.19}, "flaws_summed_over_these_cells": {"N with 4 bonds": 1, "N with 2 bonds": 1}}, "definitions": "An energy of solution is that of moving one atom from its own crystal (fcc Rh, relaxed in each semilocal method on a dense mesh), or from the vacuum, to the lowest site found in a cell. Any electrons go to or from the middle of that method's gap. A real contact sets another Fermi level, and each eV higher adds the charge × 1 eV, so a negative energy needn't mean that the metal dissolves. A charge is the whole cell's, and needn't be the guest's oxidation state. Its images are corrected by Kumagai and Oba's scheme. Charges from −1 to +3 were tried. A learned potential relaxed over 100 starts in a cell, in its voids and its bonds, and at each charge r²SCAN relaxed the lowest few and some others. In cell 3 r²SCAN also started from low sites found there for Be, Cr and Mn. In cell 2 r²SCAN also started from low sites found there for Ru. In cell 4 r²SCAN also started from low sites found there for Ir. The guest replaces no atom, so a slow reaction with the film could end lower. A charge has values only if r²SCAN leaves no loose electron, hole or spin in the film in at least half of the cells, though the film's own bonds may take up or give a pair of electrons. A level under 0 or over the gap lies in a band. Two of the film's atoms count as bonded up to 0.33 Å over their covalent radii's sum, unless both are Si, Ge, B or P and they share two or more N, O or C neighbours. A bond is listed as broken or made only if their distance also changes by over 0.5 Å, and a metal's contacts with metals, Si or Ge aren't listed.", "stablest_charge_at_mid-gap": {"r²SCAN": "−1", "r²SCAN+rVV10": "−1", "PBEsol": "−1", "HSE06": "−1", "DD-PBE0": "−1"}, "its_mean_energy_of_solution_eV": {"from_its_crystal": {"r²SCAN": 0.58, "r²SCAN+rVV10": 0.59, "PBEsol": 0.74}, "from_the_free_atom": {"r²SCAN": -4.83, "r²SCAN+rVV10": -5.19, "PBEsol": -5.93, "HSE06": -3.88, "DD-PBE0": -3.72}}, "references'_moments_μB": {"the_free_atom": 3.0}, "mean_charge_levels_over_the_valence_edge_eV": {"r²SCAN": {"+3/+2": -0.44, "+2/+1": -0.09, "+1/−1": 1.77}, "r²SCAN+rVV10": {"+3/+2": -0.43, "+2/+1": -0.09, "+1/−1": 1.76}, "PBEsol": {"+3/+2": -0.31, "+2/+1": -0.31, "+1/−1": 1.59}, "HSE06": {"+3/+2": 0.18, "+2/+1": 0.53, "+1/−1": 2.43}, "DD-PBE0": {"+3/+2": 0.68, "+2/+1": 1.07, "+1/−1": 2.97}}, "methods_agree_on": {"the_stablest_charge": true, "the_sign_from_its_crystal": true, "the_sign_from_the_free_atom": true}, "by_charge": {"−1": {"mean_from_its_crystal_eV": {"r²SCAN": 0.58, "r²SCAN+rVV10": 0.59, "PBEsol": 0.74}, "mean_from_the_free_atom_eV": {"r²SCAN": -4.83, "r²SCAN+rVV10": -5.19, "PBEsol": -5.93, "HSE06": -3.88, "DD-PBE0": -3.72}, "r²SCAN_lowest_sites": {"cell 1": {"from_its_crystal_eV": 0.68, "charge_correction_in_that_eV": 0.26, "film's_bonds_changed": {"broken": {"Si–N": 1}}, "neighbours_Å": "H 1.54, N 1.99, Si 2.21", "guest's_Bader_charge_e": -0.88, "cell's_moment_μB": 0, "highest_filled_level": {"over_the_film's_valence_edge_eV": 1.09, "share_on_the_guest": 0.55}, "lowest_empty_level": {"over_the_film's_valence_edge_eV": 4.14, "share_on_the_guest": 0.34}, "atoms_within_3.6_Å_of_the_guest_xyz": "H 1.50 0.36 -0.10; N -1.56 -0.38 -1.17; Si -0.86 1.84 0.89; Si 1.42 0.31 1.72; H 1.67 0.98 -2.07; Si -1.37 0.84 -2.34; H -0.11 1.61 -2.42; H 0.23 2.72 1.34; H -0.18 -1.75 2.60; H -0.95 -2.49 -1.73; N -1.79 1.48 2.29; H 2.58 2.02 0.61; N 2.50 -1.07 2.01; N 2.54 1.64 1.54; N 0.57 0.61 3.31; Si -3.17 -0.86 -0.99; H 1.79 -2.94 -0.18; N -1.86 2.97 0.04"}, "cell 2": {"from_its_crystal_eV": 1.55, "charge_correction_in_that_eV": 0.24, "film's_bonds_changed": {"broken": {"Si–N": 1}, "made": {"Si–N": 1}}, "neighbours_Å": "H 1.79, N 2.12, N 2.17, Si 2.29, Si 2.48", "guest's_Bader_charge_e": -0.54, "cell's_moment_μB": 0, "highest_filled_level": {"over_the_film's_valence_edge_eV": 1.74, "share_on_the_guest": 0.61}, "atoms_within_3.6_Å_of_the_guest_xyz": "H -0.39 -0.42 1.69; N 1.41 1.57 0.21; N -0.37 -1.97 -0.83; Si 0.17 0.95 -2.08; H -1.45 1.15 1.56; Si 1.30 -2.10 -0.20; Si 0.98 -0.81 2.23; Si 2.71 0.41 0.32; Si 0.37 2.45 1.31; N -2.80 0.36 0.09; Si -0.71 -1.43 -2.44; N -0.96 1.81 2.16; N 2.76 -1.16 -0.45; N 1.18 -2.40 1.51; N -1.40 1.73 -2.26; N 2.42 0.24 2.14; Si -2.72 0.77 -1.63; N 0.26 -0.28 -3.26; N -2.31 -0.76 -2.29; N 1.56 1.93 -2.25; H -3.23 1.10 0.65; N -0.08 3.49 0.03; Si 1.57 3.06 -0.87; N -2.30 -2.55 0.94"}, "cell 3": {"from_its_crystal_eV": 0.67, "charge_correction_in_that_eV": 0.21, "film's_bonds_changed": {"broken": {"Si–N": 10, "Si–H": 3, "N–H": 1}, "made": {"Si–N": 10, "Si–H": 2, "N–H": 1}}, "neighbours_Å": "H 1.53, Si 2.21, Si 2.26, N 2.29, N 2.41, N 2.67, Si 2.70", "guest's_Bader_charge_e": -0.89, "cell's_moment_μB": 0, "highest_filled_level": {"over_the_film's_valence_edge_eV": 1.92, "share_on_the_guest": 0.59}, "lowest_empty_level": {"over_the_film's_valence_edge_eV": 4.53, "share_on_the_guest": 0.23}, "atoms_within_3.6_Å_of_the_guest_xyz": "H 0.35 -1.35 0.63; Si -1.79 -1.14 -0.62; Si -0.22 0.16 2.25; N -0.75 1.19 -1.81; N 1.53 1.76 0.59; N 2.59 -0.33 -0.52; Si 2.44 0.37 1.11; H 0.03 1.23 -2.46; H 0.47 -1.95 -2.09; H 1.19 2.26 1.42; H -2.82 0.05 0.89; N -2.98 -0.03 -0.11; N 1.57 -0.05 2.58; H 2.80 -1.32 -0.57; N -0.98 1.71 2.58; N -1.97 -1.11 -2.36; H 0.52 -2.13 2.53; Si -1.18 2.82 -1.49; Si 1.78 3.01 -0.59; Si -2.05 0.48 -2.90; N -2.25 -2.78 -0.17"}, "cell 4": {"from_its_crystal_eV": -0.59, "charge_correction_in_that_eV": 0.29, "film's_bonds_changed": {"broken": {"Si–N": 3, "Si–H": 2}, "made": {"Si–N": 2, "Si–H": 1}}, "neighbours_Å": "H 1.58, N 2.18, Si 2.22, Si 2.25", "guest's_Bader_charge_e": -0.85, "cell's_moment_μB": 0, "highest_filled_level": {"over_the_film's_valence_edge_eV": 1.3, "share_on_the_guest": 0.51}, "lowest_empty_level": {"over_the_film's_valence_edge_eV": 4.15, "share_on_the_guest": 0.31}, "atoms_within_3.6_Å_of_the_guest_xyz": "H -0.93 -0.85 -0.95; N 1.29 1.37 1.09; Si 1.72 -1.00 -0.99; Si -0.30 1.68 -1.47; H -2.35 -1.27 1.10; N -1.79 -1.57 1.89; N -0.09 3.11 -0.44; Si 1.30 2.89 0.54; H -1.70 1.85 -2.01; N 3.18 -0.23 -0.44; N 0.35 0.23 3.20; N 0.61 -2.46 2.03; N 1.93 -0.74 -2.66; Si 1.71 1.16 2.67; N 1.86 -2.81 -0.64; N 0.75 1.76 -2.87; Si -0.95 -3.00 1.59; H 1.19 -1.26 -3.15"}}}, "0": {"mean_from_its_crystal_eV": {"r²SCAN": 1.04, "r²SCAN+rVV10": 1.02, "PBEsol": 1.31}, "mean_from_the_free_atom_eV": {"r²SCAN": -4.36, "r²SCAN+rVV10": -4.77, "PBEsol": -5.36, "HSE06": -3.64, "DD-PBE0": -3.54}, "r²SCAN_lowest_sites": {"cell 1": {"from_its_crystal_eV": 1.58, "film's_bonds_changed": {"broken": {"Si–H": 1, "Si–N": 1}, "made": {"N–H": 1}}, "neighbours_Å": "H 1.94, Si 2.22, N 2.31, Si 2.32", "guest's_Bader_charge_e": -0.7, "cell's_moment_μB": 1.0, "guest's_Hirshfeld_moment_μB": 0.73, "highest_filled_level": {"over_the_film's_valence_edge_eV": 0.94, "share_on_the_guest": 0.44}, "lowest_empty_level": {"over_the_film's_valence_edge_eV": 2.49, "share_on_the_guest": 0.62}, "atoms_within_3.6_Å_of_the_guest_xyz": "H -0.38 0.82 -1.71; Si -1.23 1.30 1.31; N -1.93 -1.08 -0.68; Si 1.03 -0.28 2.06; H -1.43 -1.92 -0.95; Si -1.75 0.17 -1.89; H 2.35 1.36 0.98; H -0.22 2.19 1.90; N 2.11 0.14 -2.08; H 1.94 1.14 -2.11; N 2.19 1.01 1.92; N -2.28 2.41 0.49; N 2.96 -1.85 -0.36; N -2.17 0.80 2.67; N 2.05 -1.71 2.34"}, "cell 2": {"from_its_crystal_eV": 1.72, "film's_bonds_changed": {"broken": {"Si–N": 1}}, "neighbours_Å": "H 1.88, N 2.09, Si 2.21, N 2.27", "guest's_Bader_charge_e": -0.18, "cell's_moment_μB": 1.0, "guest's_Hirshfeld_moment_μB": 0.72, "highest_filled_level": {"over_the_film's_valence_edge_eV": 1.16, "share_on_the_guest": 0.5}, "lowest_empty_level": {"over_the_film's_valence_edge_eV": 2.75, "share_on_the_guest": 0.6}, "atoms_within_3.6_Å_of_the_guest_xyz": "H -0.62 1.06 -1.42; N 1.55 1.39 -0.13; Si 1.06 -1.82 -0.69; N -1.48 -1.72 0.11; Si 0.83 1.71 -1.62; H 2.47 0.97 -0.06; H -0.27 1.56 2.36; N 0.84 -2.70 0.87; H -2.31 1.47 1.22; N -0.04 -2.62 -1.79; Si -1.73 -2.26 -1.59; H -2.35 -0.68 2.24; Si -2.86 -1.34 1.05; Si -0.80 -3.08 1.09; H -3.38 0.53 -0.26; H 1.71 2.55 1.55; N 1.27 1.08 -3.16; N 2.68 -1.94 -1.40"}, "cell 3": {"from_its_crystal_eV": 0.75, "film's_bonds_changed": {"broken": {"Si–N": 10, "Si–H": 2, "N–H": 2}, "made": {"Si–N": 10, "Si–H": 2, "N–H": 2}}, "neighbours_Å": "H 1.58, N 2.23, Si 2.23, N 2.40, N 2.45, N 2.68", "guest's_Bader_charge_e": -0.45, "cell's_moment_μB": 1.0, "guest's_Hirshfeld_moment_μB": 0.63, "highest_filled_level": {"over_the_film's_valence_edge_eV": 1.81, "share_on_the_guest": 0.45}, "lowest_empty_level": {"over_the_film's_valence_edge_eV": 3.19, "share_on_the_guest": 0.53}, "atoms_within_3.6_Å_of_the_guest_xyz": "H 0.04 -1.28 0.92; N -0.55 1.07 -1.88; Si -1.64 -1.32 -0.75; Si -0.02 0.09 2.30; N -2.40 -0.04 -0.01; N 1.67 1.68 0.61; N 2.59 -0.44 -0.51; H 0.22 1.15 -2.55; Si 2.60 0.30 1.10; H -2.45 -0.68 1.41; H 1.37 2.20 1.44; N 1.73 -0.16 2.56; N -0.80 1.61 2.60; H 2.79 -1.44 -0.54; Si -1.02 2.70 -1.52; N -1.79 -1.24 -2.45; H 0.67 -2.26 2.54; Si -1.90 0.37 -2.92; H -1.78 1.33 2.72; Si 1.93 2.90 -0.60; Si -3.29 1.20 -0.65"}, "cell 4": {"from_its_crystal_eV": 0.11, "film's_bonds_changed": {"broken": {"Si–N": 3, "Si–H": 2}, "made": {"Si–N": 2, "Si–H": 1}}, "neighbours_Å": "H 1.58, N 2.14, Si 2.30, Si 2.38", "guest's_Bader_charge_e": -0.38, "cell's_moment_μB": 1.0, "guest's_Hirshfeld_moment_μB": 0.72, "highest_filled_level": {"over_the_film's_valence_edge_eV": 0.46, "share_on_the_guest": 0.28}, "lowest_empty_level": {"over_the_film's_valence_edge_eV": 1.82, "share_on_the_guest": 0.59}, "atoms_within_3.6_Å_of_the_guest_xyz": "H -0.59 -0.39 -1.41; N 1.34 1.48 0.77; Si 1.72 -0.95 -1.20; Si -0.42 1.74 -1.57; N 0.51 -2.20 1.70; N -1.92 -1.43 1.56; N 0.25 0.38 2.83; H -2.63 -1.29 0.84; Si 1.67 1.29 2.39; N 3.14 -0.14 -0.67; N -0.20 3.19 -0.62; H -1.83 1.77 -2.05; Si 1.25 3.03 0.29; Si -1.03 -2.85 1.31; N 1.81 -2.73 -0.88; Si 0.53 -1.26 3.13; N 1.80 -0.64 -2.86; N -1.22 -3.25 -0.40; H 1.30 -2.82 1.62; N 0.65 1.82 -2.97"}}}, "+1": {"mean_from_its_crystal_eV": {"r²SCAN": 1.34, "r²SCAN+rVV10": 1.26, "PBEsol": 1.28}, "mean_from_the_free_atom_eV": {"r²SCAN": -4.06, "r²SCAN+rVV10": -4.53, "PBEsol": -5.4, "HSE06": -3.56, "DD-PBE0": -3.47}, "r²SCAN_lowest_sites": {"cell 1": {"from_its_crystal_eV": 1.58, "charge_correction_in_that_eV": 0.18, "film's_bonds_changed": {"broken": {"Si–H": 2}, "made": {"N–H": 1}}, "neighbours_Å": "H 1.57, H 1.84, Si 2.26, Si 2.27", "guest's_Bader_charge_e": -0.97, "cell's_moment_μB": 0, "lowest_empty_level": {"over_the_film's_valence_edge_eV": 2.59, "share_on_the_guest": 0.26}, "atoms_within_3.6_Å_of_the_guest_xyz": "H 0.26 1.05 -1.13; H -0.31 -1.14 1.41; Si 1.29 1.49 1.11; Si 1.47 -1.24 -1.20; H -2.41 0.87 0.08; Si 0.93 -2.09 1.42; N 1.38 -2.63 -0.16; H -1.40 -1.24 -2.45; N 0.48 3.03 1.08; N 1.42 1.03 2.77; N 3.08 -0.58 -1.04; N -1.29 -0.41 -3.03; N 0.97 -1.86 -2.80; N 2.38 -1.48 2.14; N 2.97 1.82 0.57; N -3.36 1.19 0.27"}, "cell 2": {"from_its_crystal_eV": 2.36, "charge_correction_in_that_eV": 0.24, "film's_bonds_changed": {"broken": {"Si–H": 1}}, "neighbours_Å": "H 1.52, N 2.08, Si 2.25, N 2.31, N 2.32, N 2.33", "guest's_Bader_charge_e": -0.04, "cell's_moment_μB": 0, "highest_filled_level": {"over_the_film's_valence_edge_eV": 0.07, "share_on_the_guest": 0.31}, "lowest_empty_level": {"over_the_film's_valence_edge_eV": 2.77, "share_on_the_guest": 0.47}, "atoms_within_3.6_Å_of_the_guest_xyz": "H -0.89 -0.65 1.05; N -0.34 1.83 0.92; Si 1.65 -0.72 1.34; N 1.72 1.16 -1.01; N 0.34 -1.75 -1.49; N -2.14 0.40 -0.82; H -1.07 2.19 0.29; Si 1.13 2.41 0.16; H -2.58 1.10 -0.23; Si -2.73 -1.17 -0.20; N 1.94 -2.32 0.64; N -1.70 -2.59 0.07; Si 2.01 -2.11 -1.06; Si 1.09 1.22 -2.71; Si -2.00 0.85 -2.51; N 3.12 0.34 1.10; N 1.19 -1.06 3.00; Si 0.04 -1.29 -3.19; N -0.55 1.79 -2.91; Si -1.12 2.17 2.47; Si 3.38 0.46 -0.67; Si -0.79 -3.19 -1.26; N -1.54 -1.82 2.68; N -1.56 -0.65 -3.18"}, "cell 3": {"from_its_crystal_eV": 0.68, "charge_correction_in_that_eV": 0.25, "film's_bonds_changed": {"broken": {"Si–N": 10, "Si–H": 2, "N–H": 2}, "made": {"Si–N": 10, "Si–H": 2, "N–H": 2}}, "neighbours_Å": "H 1.59, N 2.08, N 2.15, Si 2.25, N 2.50, N 2.52", "guest's_Bader_charge_e": 0.03, "cell's_moment_μB": 0, "highest_filled_level": {"over_the_film's_valence_edge_eV": -0.42, "share_on_the_guest": 0.31}, "lowest_empty_level": {"over_the_film's_valence_edge_eV": 2.36, "share_on_the_guest": 0.47}, "atoms_within_3.6_Å_of_the_guest_xyz": "H 0.04 -1.15 1.10; N -2.08 -0.01 0.07; N -0.50 1.06 -1.80; Si -1.59 -1.40 -0.74; Si 0.02 0.12 2.41; N 2.43 -0.41 -0.42; N 1.71 1.71 0.72; H 0.27 1.13 -2.47; H -2.37 -0.71 1.50; Si 2.63 0.33 1.21; H 2.59 -1.41 -0.45; H 1.42 2.25 1.55; N 1.75 -0.15 2.65; N -0.78 1.62 2.62; Si -0.98 2.71 -1.44; N -1.75 -1.26 -2.40; Si -3.17 1.16 -0.53; Si -1.87 0.36 -2.85; H -1.75 1.33 2.76; Si 1.96 2.91 -0.51; N -2.33 2.68 -0.34; H 0.69 -2.28 2.69"}, "cell 4": {"from_its_crystal_eV": 0.75, "charge_correction_in_that_eV": 0.17, "film's_bonds_changed": {"broken": {"Si–N": 3, "Si–H": 1}, "made": {"Si–N": 3, "N–H": 1}}, "neighbours_Å": "N 2.01, Si 2.25, Si 2.33, N 2.58", "guest's_Bader_charge_e": -0.51, "cell's_moment_μB": 0, "highest_filled_level": {"over_the_film's_valence_edge_eV": -0.04, "share_on_the_guest": 0.38}, "lowest_empty_level": {"over_the_film's_valence_edge_eV": 1.83, "share_on_the_guest": 0.5}, "atoms_within_3.6_Å_of_the_guest_xyz": "N 1.34 1.40 0.54; Si 1.58 -0.95 -1.29; Si -0.46 1.56 -1.67; N 0.16 0.31 2.55; N 0.43 -2.31 1.50; N -1.99 -1.49 1.33; Si 1.62 1.21 2.20; H -2.71 -1.36 0.63; H -1.89 1.44 -2.12; Si 1.18 2.96 0.06; N -0.28 3.09 -0.81; Si 0.45 -1.34 2.90; N 3.10 -0.24 -0.88; Si -1.11 -2.92 1.10; N 1.72 -2.76 -1.09; H 1.21 -2.94 1.44; N 1.74 -0.64 -3.04; N -1.29 -3.29 -0.62"}}}, "+2": {"mean_from_its_crystal_eV": {"r²SCAN": 3.58, "r²SCAN+rVV10": 3.44, "PBEsol": 3.44}, "mean_from_the_free_atom_eV": {"r²SCAN": -1.83, "r²SCAN+rVV10": -2.35, "PBEsol": -3.23, "HSE06": -1.5, "DD-PBE0": -1.45}, "r²SCAN_lowest_sites": {"cell 1": {"from_its_crystal_eV": 4.2, "charge_correction_in_that_eV": 0.9, "film's_bonds_changed": {"broken": {"Si–H": 1}, "made": {"N–H": 1}}, "neighbours_Å": "H 1.65, N 2.22, Si 2.27", "guest's_Bader_charge_e": -0.16, "cell's_moment_μB": 1.0, "guest's_Hirshfeld_moment_μB": 0.89, "lowest_empty_level": {"over_the_film's_valence_edge_eV": -0.29, "share_on_the_guest": 0.76}, "atoms_within_3.6_Å_of_the_guest_xyz": "H 0.87 0.05 1.41; N -1.10 -0.72 -1.79; Si 1.54 -1.64 -0.29; H -1.32 -1.66 -1.43; H -2.43 0.13 1.34; H 2.19 0.73 -1.82; Si 1.46 1.27 2.24; H -0.14 -1.52 2.54; H -0.87 1.80 -2.25; Si 0.35 -1.14 -2.86; N 1.11 -2.33 -1.85; Si -2.70 0.06 -1.81; N 3.12 -0.96 0.02; N 1.34 -2.90 0.87; N 0.55 2.68 2.08; N 1.19 0.29 -3.35; N 3.00 1.28 -1.49; N -3.25 0.73 1.35"}, "cell 2": {"from_its_crystal_eV": 3.98, "charge_correction_in_that_eV": 0.92, "film's_bonds_changed": {"broken": {"Si–H": 1}, "made": {"N–H": 1}}, "neighbours_Å": "N 2.15, Si 2.26, N 2.28, N 2.31, N 2.31", "guest's_Bader_charge_e": -0.08, "cell's_moment_μB": 1.0, "guest's_Hirshfeld_moment_μB": 0.65, "highest_filled_level": {"over_the_film's_valence_edge_eV": 0.19, "share_on_the_guest": 0.42}, "lowest_empty_level": {"over_the_film's_valence_edge_eV": 1.52, "share_on_the_guest": 0.51}, "atoms_within_3.6_Å_of_the_guest_xyz": "N -0.33 1.87 1.01; Si 1.68 -0.64 1.37; N 0.38 -1.69 -1.48; N 1.73 1.22 -0.93; N -2.14 0.45 -0.74; H -1.27 -0.87 1.79; H -1.06 2.21 0.37; Si 1.13 2.47 0.23; H -2.59 1.17 -0.17; N -1.63 -2.40 0.11; Si -2.80 -1.10 -0.20; N 1.97 -2.25 0.68; Si 2.05 -2.04 -1.02; Si 1.10 1.28 -2.65; Si -1.98 0.92 -2.44; N -1.47 -1.52 2.58; N 3.14 0.42 1.16; Si 0.06 -1.22 -3.16; N 1.22 -0.95 3.04; Si -0.76 -3.10 -1.23; N -0.53 1.85 -2.83; Si 3.41 0.53 -0.62; N -1.54 -0.59 -3.12; Si -1.07 2.30 2.55"}, "cell 3": {"from_its_crystal_eV": 3.2, "charge_correction_in_that_eV": 1.01, "film's_bonds_changed": {"broken": {"Si–N": 10, "Si–H": 2, "N–H": 2}, "made": {"Si–N": 10, "Si–H": 2, "N–H": 2}}, "neighbours_Å": "H 1.62, N 2.01, N 2.09, N 2.31", "guest's_Bader_charge_e": 0.54, "cell's_moment_μB": 1.0, "guest's_Hirshfeld_moment_μB": 0.63, "lowest_empty_level": {"over_the_film's_valence_edge_eV": -0.51, "share_on_the_guest": 0.56}, "atoms_within_3.6_Å_of_the_guest_xyz": "H 0.01 -1.12 1.17; N -1.99 -0.25 -0.04; N -0.42 0.87 -1.86; N 1.75 1.39 0.59; Si -1.55 -1.65 -0.83; Si 0.17 -0.09 2.47; H 0.39 0.88 -2.48; N 2.59 -0.69 -0.50; H 1.45 1.94 1.41; H -2.21 -0.95 1.47; N -0.66 1.40 2.48; Si 2.76 0.05 1.12; Si -0.88 2.52 -1.54; N 1.88 -0.40 2.58; H -1.64 1.12 2.55; H 2.73 -1.70 -0.56; N -1.57 -1.49 -2.48; Si -3.08 0.96 -0.65; N -2.23 2.45 -0.43; Si -1.75 0.13 -2.93; Si 2.08 2.65 -0.62; N 0.52 3.39 -1.01"}, "cell 4": {"from_its_crystal_eV": 2.94, "charge_correction_in_that_eV": 0.84, "film's_bonds_changed": {"broken": {"Si–N": 3, "Si–H": 1}, "made": {"Si–N": 3, "N–H": 1}}, "neighbours_Å": "N 1.92, Si 2.33, N 2.37, N 2.42, Si 2.47, N 2.72", "guest's_Bader_charge_e": -0.04, "cell's_moment_μB": 1.0, "guest's_Hirshfeld_moment_μB": 0.52, "lowest_empty_level": {"over_the_film's_valence_edge_eV": -0.13, "share_on_the_guest": 0.46}, "atoms_within_3.6_Å_of_the_guest_xyz": "N 1.16 1.50 0.35; Si 1.50 -0.93 -1.52; N 0.04 0.42 2.33; N 0.28 -2.08 1.19; Si -0.55 1.58 -1.81; N -2.11 -1.35 1.05; Si 1.51 1.32 2.02; Si 0.33 -1.23 2.69; H 1.15 -2.56 1.00; H -2.85 -1.25 0.36; N 2.96 -0.14 -1.11; Si -1.24 -2.82 0.83; H -1.96 1.30 -2.19; Si 1.07 3.07 -0.18; N -0.42 3.14 -1.02; N 1.62 -2.71 -1.32; Si 3.48 -0.39 0.47"}}}, "+3": {"mean_from_its_crystal_eV": {"r²SCAN": 6.17, "r²SCAN+rVV10": 5.97, "PBEsol": 5.61}, "mean_from_the_free_atom_eV": {"r²SCAN": 0.77, "r²SCAN+rVV10": 0.18, "PBEsol": -1.06, "HSE06": 0.9, "DD-PBE0": 0.96}, "r²SCAN_lowest_sites": {"cell 1": {"from_its_crystal_eV": 7.24, "charge_correction_in_that_eV": 2.09, "film's_bonds_changed": "none", "neighbours_Å": "N 2.04, N 2.11, N 2.12, N 2.19, N 2.30, N 2.39", "guest's_Bader_charge_e": 0.96, "cell's_moment_μB": 0, "lowest_empty_level": {"over_the_film's_valence_edge_eV": 0.16, "share_on_the_guest": 0.5}, "atoms_within_3.6_Å_of_the_guest_xyz": "N -1.88 0.11 -0.78; N 0.05 1.94 0.84; N 1.63 -0.89 1.01; N 1.18 1.31 -1.31; N -0.38 -1.78 -1.40; H 1.07 -1.74 1.15; N -1.43 -0.39 1.87; H 2.00 1.33 -0.67; Si -1.48 1.47 1.69; H -0.77 -2.52 -0.82; Si -2.56 -0.97 0.57; Si -1.68 -0.88 -2.21; Si 0.37 2.84 -0.67; Si -2.30 1.80 -0.95; N 2.15 -1.20 -1.87; Si 2.80 -1.35 -0.23; Si 1.54 2.27 1.84; Si 2.01 0.35 -2.62; Si 1.83 -0.41 2.77; N 1.06 1.10 3.01; N -1.15 2.96 -1.38; Si 0.95 -2.34 -2.39; N -2.84 1.96 0.71"}, "cell 2": {"from_its_crystal_eV": 5.82, "charge_correction_in_that_eV": 2.07, "film's_bonds_changed": {"broken": {"Si–H": 1}, "made": {"N–H": 1}}, "neighbours_Å": "N 2.08, N 2.15, N 2.17, Si 2.31, N 2.33", "guest's_Bader_charge_e": 0.19, "cell's_moment_μB": 0, "lowest_empty_level": {"over_the_film's_valence_edge_eV": 0.46, "share_on_the_guest": 0.47}, "atoms_within_3.6_Å_of_the_guest_xyz": "N 1.56 1.14 -0.79; N -0.36 1.83 1.07; N 0.34 -1.63 -1.39; Si 1.65 -0.64 1.48; N -2.20 0.46 -0.61; H -1.10 2.16 0.44; H -1.42 -0.82 1.93; Si 1.07 2.52 0.33; N -1.63 -2.30 0.23; H -2.64 1.18 -0.04; Si 2.00 -2.02 -0.93; N 1.88 -2.22 0.77; Si 1.00 1.31 -2.56; Si -2.89 -1.07 -0.08; Si -2.06 0.95 -2.33; Si -0.02 -1.18 -3.08; N 3.06 0.45 1.26; Si -0.81 -3.06 -1.12; N -0.63 1.89 -2.71; Si 3.36 0.54 -0.51; N 1.13 -0.92 3.12; N -1.62 -0.56 -3.00; N -1.56 -1.49 2.70"}, "cell 3": {"from_its_crystal_eV": 5.75, "charge_correction_in_that_eV": 2.1, "film's_bonds_changed": "none", "neighbours_Å": "H 1.60, H 1.66, N 2.06, N 2.09, N 2.17, N 2.25", "guest's_Bader_charge_e": 0.74, "cell's_moment_μB": 0, "lowest_empty_level": {"over_the_film's_valence_edge_eV": 0.11, "share_on_the_guest": 0.38}, "atoms_within_3.6_Å_of_the_guest_xyz": "H -0.42 0.12 1.54; H 0.62 -1.53 -0.15; N -1.88 -0.82 -0.19; N 0.03 0.40 -2.05; N 1.92 0.98 0.25; N -1.31 1.76 -0.50; Si -0.95 -2.08 -0.91; H 1.75 1.50 1.13; Si 0.50 -0.86 2.45; H 0.88 0.06 -2.50; H -2.31 -1.17 0.67; Si -0.31 2.08 -1.93; Si -2.70 0.61 -0.87; Si 3.08 -0.32 0.78; N 2.21 -0.97 2.17; N -0.90 -1.88 -2.57; Si -1.23 2.99 0.84; N -1.28 2.10 2.27; Si -1.32 -0.32 -3.11; N 3.19 -1.03 -0.81; Si 2.40 2.32 -0.90; H 0.97 -3.33 0.84"}, "cell 4": {"from_its_crystal_eV": 5.87, "charge_correction_in_that_eV": 1.81, "film's_bonds_changed": {"broken": {"Si–N": 3, "Si–H": 1}, "made": {"Si–N": 4, "N–H": 1}}, "neighbours_Å": "N 1.92, Si 2.31, N 2.42, Si 2.44, N 2.46", "guest's_Bader_charge_e": -0.12, "cell's_moment_μB": 0.0, "guest's_Hirshfeld_moment_μB": 0.5, "atoms_within_3.6_Å_of_the_guest_xyz": "N 1.15 1.48 0.40; Si 1.53 -0.94 -1.46; N 0.23 -2.07 1.25; Si -0.56 1.58 -1.77; N 0.01 0.46 2.42; N -2.18 -1.36 1.13; Si 1.50 1.31 2.09; H 1.10 -2.54 1.07; Si 0.27 -1.20 2.73; H -1.98 1.27 -2.13; H -2.91 -1.22 0.43; N 3.01 -0.18 -1.02; Si -1.28 -2.81 0.88; Si 1.05 3.06 -0.13; N -0.44 3.13 -0.95; N 1.60 -2.72 -1.25; Si 3.50 -0.42 0.57"}}}}, "doubts": ["Some of these results are doubtful; see the notes after them."], "notes_on_the_results": {"doubts": ["No lower charge than the stablest was tried.", "At charge −1 in cell 2, the film ends 0.31 eV lower in r²SCAN once the guest is taken out again, and that gain isn't counted.", "At charge −1 in cell 3, the film ends 1.90 eV lower in r²SCAN once the guest is taken out again, and that gain isn't counted.", "At charge −1, the cells' sites rank quite differently in PBEsol than in r²SCAN, so the mean there is probably too high, and its levels unsure.", "At charge 0 in cell 2, the film ends 0.15 eV lower in r²SCAN once the guest is taken out again, and that gain isn't counted.", "At charge 0 in cell 3, the film ends 1.95 eV lower in r²SCAN once the guest is taken out again, and that gain isn't counted.", "At charge +1 in cell 2, the film ends 0.31 eV lower in r²SCAN once the guest is taken out again, and that gain isn't counted.", "At charge +1 in cell 3, the film ends 1.95 eV lower in r²SCAN once the guest is taken out again, and that gain isn't counted.", "At charge +1 in cell 4, the guest binds to or undoes a flaw of the cell's own (N with 2 bonds), which may hold some of the charge, and may be rarer in a real film.", "At charge +2 in cell 3, the film ends 1.95 eV lower in r²SCAN once the guest is taken out again, and that gain isn't counted.", "At charge +2 in cell 4, the guest binds to or undoes a flaw of the cell's own (N with 2 bonds), which may hold some of the charge, and may be rarer in a real film.", "At charge +3 in cell 3, a site that was lower only by the film's own settling was passed over.", "At charge +3 in cell 4, in r²SCAN, r²SCAN+rVV10, PBEsol, HSE06 and DD-PBE0, a hole lies in the film, or in a new bond between its anions.", "At charge +3 in cell 4, the state in r²SCAN, r²SCAN+rVV10, PBEsol, HSE06 and DD-PBE0 has a moment of about 0 μB, but the structure was found with 2.", "At charge +3 in cell 4, the program questions the state or energy in r²SCAN, r²SCAN+rVV10 and PBEsol (cancelled_moments).", "At charge +3 in cell 4, the guest binds to or undoes a flaw of the cell's own (N with 2 bonds), which may hold some of the charge, and may be rarer in a real film."]}, "run_times": ["the guest's starting places, by geometry alone, 4 runs: 15 to 19 s each on 4 vCPUs (AMD EPYC).", "relaxations with a learned potential, and not DFT, 40 runs (133 atoms): 5 to 69 s each on one shared H100.", "relaxations at each charge, in r²SCAN at the searches' cutoff, in our DFT code, 4 runs (133 atoms): 183 to 299 s each on one H200.", "relaxations at each charge, in r²SCAN at the searches' cutoff, in our DFT code, 20 runs (133 atoms): 122 to 3,265 s each on 4 vCPUs (AMD EPYC, AMD EPYC 9755, Intel Xeon).", "single points in r²SCAN, then r²SCAN+rVV10, then PBEsol, with the search for lower states, in our DFT code, 24 runs (132 to 133 atoms): 40 to 360 s each on 8 vCPUs (AMD EPYC, AMD EPYC 9755, Intel Xeon).", "single points in HSE06, then DD-PBE0, with the search for lower states, in our DFT code, 13 runs (132 to 133 atoms): 13 to 29 s each on one H200.", "relaxations of the film with the guest taken out, in r²SCAN at the searches' cutoff, in our DFT code, 20 runs (132 atoms): 139 to 907 s each on 4 vCPUs (AMD EPYC, AMD EPYC 9755, Intel Xeon).", "single points in r²SCAN, with the search for lower states, in our DFT code, 20 runs (132 atoms): 26 to 314 s each on 8 vCPUs (AMD EPYC, AMD EPYC 9755, Intel Xeon).", "single points in HSE06, then DD-PBE0, with the search for lower states, in our DFT code, 11 runs (133 atoms): 25 to 41 s each on one H100.", "the free atom in r²SCAN, in our DFT code (1 atoms): 34 s on 8 vCPUs (AMD EPYC).", "the free atom in r²SCAN+rVV10, in our DFT code (1 atoms): 91 s on 8 vCPUs (Intel Xeon).", "the free atom in PBEsol, in our DFT code (1 atoms): 21 s on 8 vCPUs (AMD EPYC).", "the free atom in HSE06, in our DFT code (1 atoms): 59 s on 8 vCPUs (Intel Xeon).", "the free atom in DD-PBE0, in our DFT code (1 atoms): 51 s on 8 vCPUs (Intel Xeon).", "the guest's own crystal, relaxed in r²SCAN, in our DFT code (1 atoms): 12 s on 8 vCPUs (AMD EPYC).", "the guest's own crystal, relaxed in r²SCAN+rVV10, in our DFT code (1 atoms): 25 s on 8 vCPUs (Intel Xeon).", "the guest's own crystal, relaxed in PBEsol, in our DFT code (1 atoms): 13 s on 8 vCPUs (AMD EPYC)."]}